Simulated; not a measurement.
{"formula": "Mg2Al2S5", "space_group": "P-3m1", "property": "Seebeck coefficient against doping and temperature", "of": {"carriers": "holes"}, "method": {"name": "Boltzmann equation at a constant relaxation time, on HSE06's bands with spin–orbit coupling, as our own script fitted them to its levels and r²SCAN's", "program": "The DFT code and BoltzTraP2 26.3.1", "known_error": "In our only tests with gaps over 1 eV in r²SCAN, on three oxides and TiCoSb, whose gaps reach 2.2 eV, it fell short of all 14 measured coefficients, typically by a third. Our checks add no k-points between the lines that a note describes, so a value can occasionally be off by several times what they show, above all where many bands cross near an edge, as in a supercell."}, "notes": ["Each mass is that of one parabolic band with as many holes and the same conductivity or Seebeck coefficient.", "While one sign of carrier conducts, the coefficient depends on how the relaxation time changes with energy, and not on its length. The second set of values has scattering in proportion to the density of states, which in doped crystals missed measurements by more, nearly always falling short, and sometimes had the wrong sign.", "The highest power factor is sought among the dopings of 10¹⁷ to 10²¹ per cm³ that give the coefficient the carriers' own sign, and leave the Fermi level within 0.5 eV of the gap.", "Doping only moves the Fermi level in the static crystal's bands, which is crude at 10²¹ per cm³. Phonon drag and polarons are left out, and whether the crystal can be so doped or so heated isn't calculated.", "The remaining notes are on the crystal's structure and ground state.", "The gap in r²SCAN+rVV10 is typically 20 to 30% too narrow, by our tests."], "caution": "Some of these results are doubtful; see the notes after them.", "values": {"net_doping_per_cm3": [1e+18, 1e+19, 1e+20, 1e+21], "seebeck_coefficient_microvolt_per_K": {"300 K": [605, 409, 232, 57], "600 K": [697, 499, 302, 103], "900 K": [735, 536, 338, 142]}, "seebeck_coefficient_with_scattering_by_density_of_states_microvolt_per_K": {"300 K": [551, 356, 195, 46], "600 K": [669, 471, 278, 79], "900 K": [703, 505, 307, 103]}, "seebeck_coefficient_by_axis_microvolt_per_K": {"a": {"300 K": [605, 409, 232, 57], "600 K": [697, 498, 302, 103], "900 K": [735, 536, 338, 142]}, "c": {"300 K": [null, null, null, null], "600 K": [null, null, null, null], "900 K": [null, null, null, null]}}, "conductivity_over_relaxation_time_1e18_per_ohm_m_s": {"300 K": [0.012, 0.12, 1.1, 16], "600 K": [0.013, 0.13, 1.3, 15], "900 K": [0.014, 0.14, 1.4, 15]}, "conductivity_over_relaxation_time_by_axis_1e18_per_ohm_m_s": {"a": {"300 K": [0.017, 0.17, 1.7, 24], "600 K": [0.019, 0.19, 2.0, 23], "900 K": [0.021, 0.21, 2.1, 22]}, "c": {"300 K": [null, null, null, null], "600 K": [null, null, null, null], "900 K": [null, null, null, null]}}, "fermi_level_below_the_valence_band_top_eV": {"300 K": [-0.12, -0.06, 0.01, 0.17], "600 K": [-0.29, -0.17, -0.04, 0.16], "900 K": [-0.47, -0.29, -0.11, 0.14]}, "conductivity_mass_in_electron_masses": {"300 K": [2.4, 2.4, 2.5, 1.8], "600 K": [2.2, 2.2, 2.1, 1.8], "900 K": [2.0, 2.0, 2.0, 1.9]}, "seebeck_mass_in_electron_masses": {"300 K": [2.4, 2.4, 2.7, 1.9], "600 K": [2.4, 2.4, 2.4, 1.9], "900 K": [2.2, 2.2, 2.1, 1.9]}, "highest_power_factor_over_relaxation_time_1e10_W_per_m_K2_s": {"300 K": 9.0, "600 K": 19, "900 K": 30}, "doping_at_that_power_factor_per_cm3": {"300 K": 4e+20, "600 K": 5e+20, "900 K": 8e+20}, "seebeck_coefficient_at_that_power_factor_microvolt_per_K": {"300 K": 138, "600 K": 159, "900 K": 157}, "gap_of_these_bands_eV": 2.9}, "structure": {"cell": {"a": 3.683, "c": 15.205}, "sites": [["Mg", "2d", "1/3", "2/3", 0.0992], ["Al", "2d", "1/3", "2/3", 0.6692], ["S", "1a", 0, 0, 0], ["S", "2d", "1/3", "2/3", 0.3934], ["S", "2d", "1/3", "2/3", 0.811]], "relaxed_in": "r²SCAN+rVV10", "starting_structure": "a calculated one, made by putting other elements into a structure from the Materials Project or the Crystallography Open Database and relaxing it with the learned potential PET-OMat"}, "ground_state": {"method": "r²SCAN+rVV10", "program": "dft", "energy_above_hull_meV_per_atom": 29, "magnetic_order": "none"}, "notes_on_the_results": {"notes": ["The bands are r²SCAN's, corrected by a fit to HSE06's own levels at 55 k-points. Near the edges the fit misses a point that is left out of it by about 1 meV, on average.", "The bands have a gap of 2.90 eV, against a gap of 2.44 eV in r²SCAN with spin–orbit coupling.", "The sums count the calculated bands' states within 1.2 eV of the band edges, with BoltzTraP2's limit on the Fermi function's argument (fd._FD_XMAX) set to 60. For the second set, our script finds the mean squared velocity at each energy in bins of 0.005 meV, on up to eight randomly shifted k-meshes.", "BoltzTraP2 interpolated the bands from 246 k-points that symmetry leaves distinct, and misses further points near the edges by about 4 meV. The crystal's lattice planes lie up to 15.2 Å apart, so each k-point near a band edge was put on a line of 12 across the zone, at right angles to those planes. As a check, the sums were repeated with lines of half as many, and with a Fourier series that is smoother from one line to the next, each time with other random shifts. That changes the given tables of Seebeck coefficients and conductivities by 5% or less, with a coefficient's size taken as at least 86 μV/K and at most 500. Any that it changes by over 5%, or doesn't give, is null, as is an axis's coefficient wherever its conductivity is. So is any mass or power factor that rests on one, or itself changes by over 10%, or whose best doping isn't settled. The values along an axis are null wherever it conducts under 2% as well as the best, since the fit's errors of a few meV can exceed the bands' own dispersion along it.", "The values without an axis are for grains of all orientations side by side. It can conduct under 5% as well along c as it does at best, so the coefficient there is of little use."]}, "run_times": {"this_property": ["r²SCAN single point, 2 runs (9 atoms): 6 s (300 k-points) and 8 s (72 k-points) on 4 vCPUs (AMD EPYC).", "r²SCAN single point with band energies, 2 runs (9 atoms, 72 k-points): 7 s (bands at 26 k-points) and 11 s (bands at 74 k-points) on 4 vCPUs (AMD EPYC).", "r²SCAN+SOC single point with band energies, 3 runs (9 atoms, 72 k-points): from 7 s (bands at 36 k-points) to 22 s (bands at 83 k-points) on 16 vCPUs (Intel Xeon), summing to 41 s.", "r²SCAN+SOC single point with band energies (9 atoms, 72 k-points, bands at 7 k-points): 15 s on 4 vCPUs (Intel Xeon).", "Gaussian-process model of a hybrid's correction to the bands, 3 runs: 2 s each on 4 vCPUs (Intel Xeon), summing to 6 s.", "HSE06+SOC single point with band energies, 2 runs (9 atoms, 36 k-points, light settings): 89 s (bands at 28 k-points) and 92 s (bands at 20 k-points) on 16 vCPUs (Intel Xeon).", "r²SCAN+SOC single point with band energies (9 atoms, 72 k-points, bands at 107 k-points): 14 s on 16 vCPUs (Intel Xeon).", "BoltzTraP2, band interpolation and Boltzmann transport, 3 runs (9 atoms, 10 bands): from 26 s (246 irreducible k-points) to 35 s (168 irreducible k-points) on 4 vCPUs (AMD EPYC), summing to 89 s.", "Together these used 72 vCPU-minutes."]}}